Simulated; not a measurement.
{"formula": "Mg2Pt2Al", "space_group": "Immm", "property": "electric field gradients and quadrupole couplings", "method": {"name": "r²SCAN", "program": "dft", "known_error": "These runs use's own PAW data, which differ from the ground state's."}, "notes": ["The gradients are for atoms at rest. Vzz is the tensor's principal value of largest size. A coupling is the size of eQVzz/h, for the isotope's tabulated quadrupole moment Q (Stone, IAEA, INDC(NDS)-0833, 2021).", "Spin–orbit coupling is left out, which can move the gradients at and beside Pt. In our tests it moved some heavy elements' by next to nothing, and Bi's in Bi₂Se₃ by over half.", "We haven't compared a gradient at Pt with measurement, so the known error doesn't cover it."], "caution": "Some of these results are doubtful; see the notes after them.", "values": {"sites": {"Mg": {"Vzz_1e21_V_per_m2": -1.11, "asymmetry": 0.35, "isotope": "25Mg", "quadrupole_coupling_size_MHz": 5.32, "highest_NQR_line_MHz": 1.56}, "Pt": {"Vzz_1e21_V_per_m2": -35.8, "asymmetry": 0.32, "Vzz_axis": "along b (towards a neighbouring Pt)"}, "Al": {"Vzz_1e21_V_per_m2": 6.24, "asymmetry": 0.5, "isotope": "27Al", "quadrupole_coupling_size_MHz": 22.1, "highest_NQR_line_MHz": 6.35}}}, "structure": {"cell": {"a": 4.016, "b": 5.52, "c": 7.781}, "sites": [["Mg", "4i", 0, 0, 0.306], ["Pt", "4g", 0, 0.2592, 0], ["Al", "2b", 0, 0.5, 0.5]], "relaxed_in": "r²SCAN", "starting_structure": "a guess, made by putting other elements into a known structure and scaling its cell"}, "ground_state": {"method": "r²SCAN", "program": "dft", "energy_above_hull_meV_per_atom": 14, "magnetic_order": "none"}, "notes_on_the_results": {"notes": ["By Löwdin's projections in the DFT code, Pt's d orbitals hold 9.27 electrons, and dxy + dx²−y² − (dxz + dyz)/2 − dz² is +0.14, with z along the axis of Vzz. These counts move charge from anions to cations, so they compare only between sites with like neighbours, and to about 0.03 electron. A positive imbalance makes Vzz more positive, but uneven p orbitals, which aren't counted, often outweigh it.", "The gradient at Pt is what is left of large parts that cancel.", "At Mg and Al, a coarser mesh of k-points may change the gradient by up to a quarter, or by 0.04 × 10²¹ V/m² where it is small."]}, "run_times": {"this_property": ["r²SCAN single point with electric field gradients (5 atoms, 4,800 k-points): 84 s on 4 vCPUs (Intel Xeon).", "r²SCAN single point with electric field gradients on a coarser k-mesh as a check (5 atoms, 2,048 k-points): 25 s on 4 vCPUs (Intel Xeon).", "r²SCAN single point (5 atoms, 1,152 k-points): 23 s on 4 vCPUs (Intel Xeon).", "Together these used 8.8 vCPU-minutes."]}}